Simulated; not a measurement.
{"formula": "Ga5Al", "space_group": "Cmmm", "property": "plasma frequency and Fermi velocity", "method": {"name": "r²SCAN", "program": "The DFT code and BoltzTraP2 26.3.1", "known_error": "In our tests on 28 metals, its plasma frequencies missed the measured ones by 13% in the median and were mostly too high, most of all in the magnets Fe and FeSn, at 1.7 and 2.6 times the measured."}, "notes": ["The sums over the Fermi surface are at 300 K, without spin–orbit coupling. The plasma frequency is Drude's, unscreened. All electrons are taken to have one mean free path λ, which isn't calculated. Correlations that make electrons heavier are left out."], "caution": "Some of these results are doubtful; see the notes after them.", "structure": {"cell": {"a": 4.449, "b": 11.97, "c": 3.916}, "sites": [["Ga", "2a", 0, 0, 0], ["Ga", "4i", 0, 0.3329, 0], ["Ga", "4j", 0, 0.1642, 0.5], ["Al", "2c", 0.5, 0, 0.5]], "relaxed_in": "r²SCAN", "starting_structure": "a calculated one from the Alexandria database"}, "values": {"plasma_frequency_eV": 11.43, "rms_fermi_velocity_1e5_m_per_s": 15.8, "resistivity_times_mean_free_path_1e-16_ohm_m2": 6.2, "lowest_plasma_frequency_eV": 10.91, "highest_plasma_frequency_eV": 11.96, "resistivity_times_mean_free_path_along_best_axis_1e-16_ohm_m2": 5.66, "resistivity_times_mean_free_path_along_worst_axis_1e-16_ohm_m2": 6.69}, "ground_state": {"method": "r²SCAN", "program": "dft", "energy_above_hull_meV_per_atom": 131, "magnetic_order": "none"}, "notes_on_the_results": {"notes": ["The plasma frequency is 11.96 eV along a, 11.39 along c and 10.91 along b, with a root mean square of 11.43. On their own k-mesh, these sums have 0.35 states per eV and atom at the Fermi level.", "The resistivity times λ is 5.66 × 10⁻¹⁶ Ω m² along a, 6.33 along c and 6.69 along b, with a harmonic mean of 6.20.", "A check of the slopes at some points suggests that the interpolation makes the plasma frequency about 3% too low.", "The remaining notes are on the crystal's structure and ground state.", "Another structure of this formula, one from Alexandria in space group I4/mcm, lies 21 meV per atom below the crystal."]}, "run_times": {"this_property": ["r²SCAN single point with band energies (6 atoms, 400 k-points, bands at 132 k-points): 17 s on 4 vCPUs (Intel Xeon).", "r²SCAN single point with band energies, 18 runs (6 atoms, 400 k-points): from 9 s (bands at 316 k-points) to 43 s (bands at 2,195 k-points) on 16 vCPUs (Intel Xeon), summing to 6.7 min.", "BoltzTraP2, band interpolation and Boltzmann transport, 4 runs (6 atoms): from 11 s (6 bands, 132 irreducible k-points) to 29 s (8 bands, 2,195 irreducible k-points) on 4 vCPUs (Intel Xeon), summing to 66 s.", "BoltzTraP2, band interpolation and Boltzmann transport, 2 runs (6 atoms, 8 bands): 2.9 min (6,318 irreducible k-points) and 21 min (16,725 irreducible k-points) on 32 vCPUs (AMD EPYC).", "Together these used 15 vCPU-hours."]}}